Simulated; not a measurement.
{"formula": "KMnAsCl6", "space_group": "P312", "property": "orbital make-up of the electronic states", "method": {"name": "r²SCAN+U+rVV10 (U = 1.7 eV on Mn), with Löwdin's projections of the states", "program": "our DFT code", "known_error": "In our tests on eleven compounds of Cr to Ni, VASP's U, which acts on other orbitals than our DFT code's, gave the d states 1 to 9 points more of the valence edge, in one made the lowest empty state another band's, and moved the d states' centre up by up to 0.4 eV and the anion's p down by up to 0.6 in the five where those were compared, while another choice of orbitals often changes a share by 10 to 60% of itself."}, "notes": ["Our DFT code projects the states on free atoms' orbitals, made orthogonal by Löwdin's method, and our own script averages over energy, so counts and shares are approximate.", "A shell's centre is the mean energy of the middle 80% of its filled states, over all its element's atoms, and its marks are the means around their 10% and 90% points. Its count includes its share of the bonds, so a formally empty shell has one too.", "Energies are from the valence-band top, and states are counted down to −12 eV, or −17 for K 3p, As 4s, As 4p and Cl 3p. A shell may have gaps between its marks, so its centre is a mean and needn't be a level. Weight in a distant band can pull a mark far out, and the centre too.", "The U lowers the filled states of the shell that it acts on and raises the empty ones, so these figures depend on its size.", "The shares of the highest filled and the lowest empty state are means over any states that are degenerate with them. Those within 0.3 eV can differ, since a flatter band nearby can outweigh that state.", "The rest of the states lies in shells that aren't named, such as most elements' outer s, or in no orbital, as between the atoms. Most metals' empty p shells aren't projected on, so their neighbours' counts and shares take in part of that weight.", "The remaining notes are on the crystal's structure and ground state.", "In our tests on five chlorides and bromides, the gap in r²SCAN with a U was up to 1.5 eV too narrow.", "r²SCAN+U+rVV10 can choose the wrong magnetic order, or give one to a crystal that really has none."], "caution": "The crystal's structure or ground state is in some doubt; see the notes after the results.", "values": {"filled_shells": {"K 3p": {"electrons_per_atom": 6.0, "centre_eV": -11.81, "lower_mark_eV": -11.8, "upper_mark_eV": -11.8}, "Mn 3d": {"electrons_per_atom": 5.2, "centre_eV": -2.46, "lower_mark_eV": -3.9, "upper_mark_eV": -0.3}, "As 4s": {"electrons_per_atom": 2.0, "centre_eV": -8.94, "lower_mark_eV": -14.9, "upper_mark_eV": -0.1}, "As 4p": {"electrons_per_atom": 2.2, "centre_eV": null, "lower_mark_eV": null, "upper_mark_eV": -3.2}, "Cl 3p": {"electrons_per_atom": 5.5, "centre_eV": -2.13, "lower_mark_eV": -4.1, "upper_mark_eV": -0.7}}, "shares_within_0.3_eV_of_the_valence_band_top_percent": {"Cl 3p": 70, "Mn 3d": 19, "As 4s": 9, "the rest": 2}, "shares_within_0.3_eV_of_the_conduction_band_bottom_percent": {"As 4p": 57, "Cl 3p": 28, "Mn 3d": 3, "the rest": 12}, "shares_of_the_highest_filled_state_percent": {"Cl 3p": 64, "Mn 3d": 34, "As 4s": 1, "the rest": 1}, "shares_of_the_lowest_empty_state_percent": {"As 4p": 58, "Cl 3p": 27, "Mn 3d": 2, "the rest": 12}}, "structure": {"cell": {"a": 6.531, "c": 6.679}, "sites": [["K", "1a", 0, 0, 0], ["Mn", "1d", "1/3", "2/3", 0.5], ["As", "1f", "2/3", "1/3", 0.5], ["Cl", "6l", 0.3725, 0.0036, 0.7159]], "relaxed_in": "r²SCAN+U+rVV10 (U = 1.7 eV on Mn)", "starting_structure": "a calculated one from the Alexandria database"}, "ground_state": {"method": "r²SCAN+U+rVV10", "program": "our DFT code", "energy_above_hull_meV_per_atom": 57, "magnetic_order": "antiferromagnetic", "kind_of_order_is_decided_in_this_method": false}, "notes_on_the_results": {"notes": ["Part of As 4p lies far down, among the s bands, which pull its lower mark down to −14.5 eV, and can pull its centre too, which comes out at −5.31 eV, so neither is given as a value.", "The highest energy at which K 3p holds most of the states is −11.74 eV, and the next band begins 1.90 eV above that.", "The remaining notes are on the crystal's structure and ground state.", "The magnetic order is undecided, since the lowest states are too close to rank with confidence.", "The gap depends on the order: in r²SCAN+U+rVV10 and on the same k-points, another state, with a net moment of 5.0 μB per formula unit, has a gap that is 0.05 eV narrower."]}, "run_times": {"this_property": ["Our DFT code, r²SCAN+U+rVV10 single point with density of states (18 atoms, 48 k-points, 405-point k-mesh for the density of states, spin-polarised): 2.9 min on 16 vCPUs (Intel Xeon)."]}}